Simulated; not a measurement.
{"material": "amorphous In₁₂Se₈₈", "nominal_atomic_percent": {"In": 12.0, "Se": 88.0}, "how_its_cells_were_made": "A learned potential (a NEP) cooled 6 melts of about 100 atoms (starting temperature 1200 K) at 0.7 K/ps, under 0.3 GPa, and another, PET-MAD, annealed them. VASP, in r²SCAN+rVV10 without spin, then relaxed each glass's atoms and volume at 0 K. The melts were cooled under a load, which was chosen to bring six trial glasses near their measured densities. So fast a quench leaves more disorder than a real glass has, and the composition may really crystallise or unmix.", "cell": "Number 6 of 6. One cell's values scatter about the glass's.", "atoms_in_the_cell": {"In": 12, "Se": 88}, "structure": {"method": "A learned potential's quench, last relaxed in r²SCAN+rVV10 by our DFT code.", "cubic_cell_side_angstrom": 14.4, "positions_angstrom": {"In": [[9.25, 10.22, 11.2], [10.46, 3.45, 8.12], [6.7, 8.86, 8.44], [7.55, 6.84, 12.7], [6.27, 12.53, 13.55], [7.15, 4.84, 7.77], [6.73, 8.83, 1.23], [7.41, 12.72, 8.82], [10.1, 6.86, 9.55], [8.65, 3.78, 11.2], [3.88, 6.84, 8.38], [4.17, 11.71, 6.58]], "Se": [[9.74, 3.45, 2.96], [5.07, 3.09, 2.37], [5.49, 3.59, 5.76], [2.19, 5.16, 1.29], [1.88, 6.75, 6.77], [12.88, 9.16, 7.76], [4.24, 1.04, 1.54], [7.99, 2.52, 8.92], [13.42, 12.44, 9.63], [2.78, 8.51, 5.52], [11.82, 2.96, 2.01], [11.13, 4.38, 10.51], [13.88, 0.09, 12.34], [0.02, 0.56, 0.19], [13.18, 9.3, 11.51], [7.3, 6.39, 3.71], [0.85, 0.27, 3.71], [12.77, 12.13, 2.58], [3.64, 13.35, 8.59], [0.69, 3.93, 12.98], [4.91, 0.17, 11.22], [0.41, 10.78, 10.73], [9.59, 5.58, 6.98], [4.49, 4.76, 0.83], [9.91, 7.94, 12.3], [6.05, 1.25, 5.44], [12.17, 10.51, 13.3], [10.04, 10.99, 4.62], [4.24, 13.1, 4.4], [0.01, 11.39, 4.31], [9.54, 1.04, 11.76], [6.0, 7.01, 6.64], [8.41, 1.26, 5.65], [5.94, 1.79, 12.5], [11.15, 0.16, 8.87], [6.91, 11.44, 11.05], [14.12, 2.79, 5.81], [9.08, 1.2, 3.41], [12.73, 7.21, 9.05], [11.15, 0.88, 13.46], [1.87, 7.04, 11.28], [8.18, 10.9, 0.07], [9.95, 12.68, 8.2], [5.56, 0.34, 8.81], [4.59, 4.37, 9.18], [0.38, 4.38, 9.04], [3.39, 10.13, 2.11], [7.51, 6.17, 10.11], [0.04, 6.2, 12.51], [1.76, 0.03, 11.55], [13.05, 8.52, 1.41], [1.59, 3.73, 4.59], [6.23, 14.2, 1.38], [3.73, 12.0, 13.3], [3.62, 5.9, 12.35], [2.54, 0.08, 5.31], [13.88, 2.46, 10.03], [1.31, 2.4, 2.68], [6.66, 11.09, 6.85], [11.5, 1.42, 6.9], [13.84, 12.6, 0.62], [11.72, 8.6, 5.82], [13.46, 4.65, 7.1], [4.5, 8.89, 9.76], [2.68, 3.78, 11.76], [3.1, 12.25, 1.14], [8.05, 8.36, 4.84], [5.5, 9.94, 3.19], [1.95, 10.38, 6.7], [0.99, 8.55, 0.95], [9.72, 9.05, 3.27], [3.65, 3.4, 7.22], [13.54, 7.55, 4.62], [11.6, 3.14, 14.09], [9.32, 12.53, 1.4], [1.92, 7.12, 2.58], [7.74, 0.62, 13.56], [7.83, 4.41, 13.53], [8.42, 12.37, 3.54], [12.33, 6.37, 1.27], [1.36, 1.12, 9.49], [0.17, 13.08, 7.67], [12.67, 5.68, 3.69], [13.05, 12.09, 6.07], [5.66, 8.45, 13.33], [8.4, 6.83, 1.69], [9.27, 9.31, 8.68], [10.97, 12.05, 11.99]]}}, "density": {"method": "The volume that VASP's r²SCAN+rVV10 gave after the learned potential's quench.", "known_error": "It was about 4% under the measured density in 32 chalcogenide glasses and films.", "g_per_cm3": 4.63}, "thermal_conductivity": {"method": "Calculated by the harmonic theory of Allen and Feldman, in r²SCAN+rVV10 without spin, by our plane-wave PAW DFT code. That relaxed the cell's atoms again at its volume, to 0.003 eV/Å, and found its force constants by perturbation theory, at 300 eV and Γ. They were interpolated to 4×4×4 wavevectors. The long-ranged forces of the Born charges are left out in this cell, where the filled and empty levels at that k-point, which may be a defect's, lie within 0.5 eV, and the levels there are smeared by 0.05 eV. A mode's diffusivity sums its couplings to the others by the heat flux, and we gave that sum's delta function a Gaussian's standard deviation of 0.34 meV, which is four spacings of the lower half of the modes. The modes have Bose–Einstein statistics, and the structure is frozen at every temperature. Anharmonicity, the long free paths of sound waves, any electrons' heat and a film's interfaces are left out.", "known_error": "It usually reads low, and it failed its check on changes. For about 35 chalcogenide glasses and films at room temperature, it gave a median of about 0.75 of the measured value, and 0.6 to 1.15 for eight in ten. Most bulk selenides read about 0.7, as did Ge₂Sb₂Te₅, the best-measured film, while one laboratory's films and two Te-rich glasses mostly read high. It followed the changes among bulk Ge–Ga–Se glasses, but among like tellurides it did worse than assuming none. Other temperatures are unchecked, and many such glasses soften or crystallise below 600 K.", "at_300_k_w_per_m_k": 0.141, "along_x_y_and_z_at_300_k_w_per_m_k": [0.123, 0.153, 0.146], "by_temperature_w_per_m_k": {"100 K": 0.13, "150 K": 0.136, "200 K": 0.139, "250 K": 0.14, "300 K": 0.141, "400 K": 0.141, "500 K": 0.142, "600 K": 0.142}}, "run_times": ["r²SCAN+rVV10 relaxation, perturbation theory and Allen–Feldman sums in our DFT code (100 atoms): 1,051 s on 16 vCPUs (AMD EPYC)."]}